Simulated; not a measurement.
{"formula": "Cs2NaLaCl6", "space_group": "Fm-3m", "property": "electronic permittivity and Born charges", "method": {"name": "HSE06 perturbation theory, with the ions held, on the structure from r²SCAN+rVV10", "program": "dft", "known_error": "In our tests of HSE06 on 19 crystals without moments, the electronic permittivity was typically 2% from the measured one, and at worst 35% too low."}, "notes": ["The indices and the reflectance, at normal incidence, hold well below the gap and above the vibrations, and the polarisability is by Clausius and Mossotti's relation.", "Tensors have x along a and y in the plane of a and b, and a Born tensor is that of the atom at its site's listed position, with a row for each direction of the field.", "The remaining notes are on the crystal's structure and ground state.", "The gap of a halide in r²SCAN+rVV10 is typically 25 to 35% too narrow, by our tests."], "caution": "Some of these results are doubtful; see the notes after them.", "values": {"electronic_permittivity": 2.61, "refractive_index": 1.62, "principal_refractive_indices": [1.616, 1.616, 1.616], "birefringence": 0.0, "reflectance_below_the_gap": 0.055, "electronic_polarisability_Å3_per_formula_unit": 27.0, "electronic_permittivity_tensor": [[2.61, 0, 0], [0, 2.61, 0], [0, 0, 2.61]], "born_charges_e": [{"site": "Cs", "mean": 1.31}, {"site": "Na", "mean": 1.25}, {"site": "La", "mean": 3.56}, {"site": "Cl", "mean": -1.24, "tensor": [[-1.91, 0, 0], [0, -0.9, 0], [0, 0, -0.9]]}]}, "structure": {"cell": {"a": 10.897}, "sites": [["Cs", "8c", 0.25, 0.25, 0.25], ["Na", "4a", 0, 0, 0], ["La", "4b", 0.5, 0.5, 0.5], ["Cl", "24e", 0.2471, 0, 0]], "relaxed_in": "r²SCAN+rVV10", "starting_structure": "a calculated one from the Materials Project"}, "ground_state": {"method": "r²SCAN+rVV10", "program": "dft", "energy_above_hull_meV_per_atom": 17, "magnetic_order": "none"}, "notes_on_the_results": {"notes": ["The structure's stability wasn't tested in HSE06. In r²SCAN+rVV10 a vibration at Γ is imaginary, at 31i cm⁻¹."]}, "run_times": {"this_property": ["HSE06 single point (10 atoms, 2×2×2 k-mesh): 6 s on 16 vCPUs (AMD EPYC).", "HSE06 DFPT permittivity and Born charges with their ground state (10 atoms, 2×2×2 k-mesh, further k-points of its own for the field's response): 15 s on 16 vCPUs (AMD EPYC).", "Together these used 5.6 vCPU-minutes."]}}